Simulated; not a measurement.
{"formula": "Zr3PdPt2ZnIn2", "space_group": "Amm2", "property": "optical response and colour of a metal", "method": {"name": "r²SCAN", "program": "dft", "known_error": "In our tests on 21 metals, its reflectance near 633 nm missed the measured one by 4 percentage points in the median, but by 19 to 28 in copper, TiN and AuAl₂, and in an earlier test by 38 in VN."}, "notes": ["The spectrum is that of independent particles, without local fields or spin–orbit coupling. The free electrons' damping isn't calculated, but taken as 0.1 eV. The transitions between bands are smeared by 0.1 eV, and their lifetimes, which would smooth peaks and dips, are left out.", "A reflectance is a flat surface's at normal incidence, and the colour is that of its mirror reflection in daylight. They and ε are means over polarisations. The film is free-standing and has that mean ε, and the sunlight is AM1.5G. The sphere is far smaller than the wavelength, and a value for a range is a mean over photon energy.", "The lowest plasmon is taken as the first energy at which ε₁ rises through zero with an ε₂ under 2, or under 5 if that zero is sharp. The strongest peak of energy loss can lie far higher. Over 8 eV ε₁ often grazes zero, so the plasmon can be many eV wide, and another zero could have counted. Its energy hasn't been tested against measurement."], "caution": "Some of these results are doubtful; see the notes after them.", "values": {"unscreened_plasma_energy_of_free_electrons_eV": 3.03, "least_unscreened_plasma_energy_over_polarisations_eV": 0.96, "polarisation_of_plasmon_and_onset": "along a", "lowest_plasmon_eV": 13.1, "interband_onset_eV": null, "reflectance_percent": {"450 nm": 52, "550 nm": 55, "633 nm": 57, "650 nm": 57}, "permittivity_at_633_nm": {"ε1": 4.1, "ε2": 29}, "interband_ε2": {"0.5 eV": 22, "0.75 eV": 32, "1 eV": 24, "1.25 eV": 21, "1.5 eV": 24, "2 eV": 27, "3 eV": 15, "5 eV": 11}, "colour_CIELAB": {"L*": 79, "a*": -1, "b*": 3, "C*": 3}, "sunlight_absorbed_by_an_opaque_piece_percent": 45, "daylight_through_a_10_nm_film_percent": 18, "width_of_hyperbolic_range_eV": 0.39, "absorption_of_a_small_sphere_in_water_um2_per_um3": {"400 to 700 nm": 13, "700 to 1350 nm": 4.1}, "mean_interband_ε2_from_800_to_2500_nm": 25}, "structure": {"cell": {"a": 3.494, "b": 12.963, "c": 7.452}, "sites": [["Zr", "2a", 0, 0, 0], ["Zr", "4d", 0, 0.1933, 0.3741], ["Pd", "2a", 0, 0, 0.5626], ["Pt", "4e", 0.5, 0.1654, 0.0883], ["Zn", "2b", 0.5, 0, 0.3094], ["In", "4e", 0.5, 0.1308, 0.7173]], "relaxed_in": "r²SCAN", "starting_structure": "a calculated one from the Open Quantum Materials Database"}, "ground_state": {"method": "r²SCAN", "program": "dft", "energy_above_hull_meV_per_atom": 0, "magnetic_order": "none"}, "notes_on_the_results": {"notes": ["The free electrons' plasma energy is 3.03 eV (5.0 along a, 1.0 along b and 1.1 along c). The plasmon is given for light polarised along a, where the crystal conducts best. That polarisation's ε₁ first rises through zero at 1.06 eV, but with an ε₂ of 15 that is too damped to count as a plasmon. The lowest zero that is sharp, or has little loss, is the plasmon at 13.10 eV.", "Up to 8 eV, the mean ε₂ of the transitions between bands has local peaks of 33 at 0.8 eV and 31 at 1.8 eV. For light polarised along a, the ε₂ of the transitions between bands is already over 1 at 0.3 eV, the lowest energy that is looked at, so no onset is given. A clear window, in which it stays under 1 just above the plasmon, is looked for only where the plasmon lies under 5 eV.", "At 633 nm, depending on the polarisation, it reflects 55% along a, 59% along b and 58% along c, a contrast of 5 points by the unrounded values.", "The absorption of a small sphere of it in water has no strong, clear peak between 0.5 and 5 eV, but rises to 47 μm² per μm³ by 5 eV. The sphere's plasmon needs ε₁ near −3.5 and a small ε₂.", "From 0.3 eV, the lowest energy that is looked at, to 0.69 eV the crystal is hyperbolic: ε₁ is negative for one polarisation and positive for another, and in both larger in size than ε₂. The loss matters least at 0.37 eV, where ε is −150 + 71i along a, 47 + 18i along b and 41 + 17i along c. Its upper end is set by the positive ε₁, and just beyond it ε is 38 + 39i along c.", "Its free electrons move almost only along one direction. Such a metal often opens a gap by a Peierls distortion, which needs a larger cell or less symmetry than the relaxation allows."]}, "run_times": {"this_property": ["r²SCAN single point with independent-particle optics (9 atoms, 336 k-points, 84-point k-mesh for the optics, 146 bands, k·p interpolation between the k-points): 2.0 min on 4 vCPUs (AMD EPYC)."]}}